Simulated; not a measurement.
{"material": "amorphous SiO₂/largely crystalline HfO₂ with an oxide layer of W, at 3.6×10¹⁴ cations/cm²", "family": "thinner and thicker dipole layers between amorphous silica and largely crystalline hafnia", "design": {"dopant": "W", "codopant": null, "share": 50, "cations": 4}, "added_cations_1e14_per_cm2": {"W": 3.63}, "method": "Learned potentials made this structure. NEP89 quenched the two films, and PET-MAD relaxed them, and then, with every mass set to 25 u, melted the middle of the stack at 5000 K, held it at 3200 K for 4.5 ps, cooled it to 1400 K in 9 ps and then to 100 K, and relaxed it. r²SCAN at 500 eV (PAW, Γ point, dipole correction) then relaxed it for up to 12 steps, towards 0.12 eV/Å. Atoms tagged 0 stayed where the potentials put them, and those tagged 2 moved as one body. The undoped stacks' and crystalline oxides' values were calculated beforehand in the DFT code, with the same PAW files. A threshold shift is the vacuum step of a blank, which is the same stack with a layer of HfO₂, less this stack's. The blank's layer has as many cations as this one. What HSE06 adds to the blank is taken from a blank with eight. No cell was tested for whether bonds still join the silica to the hafnia.", "check_against_measurements": "At this dose the method failed its check. With La, Al and Y, mean shifts from the blank were 0.165 V off, where predicting no shift gives 0.166, though the three came out in the measured order. From the stack with no layer, which wasn't the check's zero, they were 0.05 V off. The measured values were interpolated or scaled from other doses, and the other elements and quantities are unchecked at this one. No measured shift was compared for W.", "limits": "There is no silicon channel, gate metal or fixed charge, and the layer was put at the interface by hand. The potentials have no explicit long-range electrostatics. PET-MAD's energies favour large dipoles more than r²SCAN's do, so it probably exaggerates differences between layers. The slab's free faces can set its gap. The melt's height is fixed by an assumed volume for each oxide, which the added thickness mostly repeats.", "note": "This is one small glass. Its step scatters from glass to glass by 0.6 to 1.2 V, depending on the layer, so only the mean of many is a prediction. A state's shares are as the DFT code divides it among the atoms, and another division would give other shares.", "zero_of_the_shifts": "The blank only adds HfO₂ to HfO₂, which should shift nothing, yet its vacuum step lies 0.21 ± 0.05 V from that of the stack with no layer, for an unknown cause. So the zero of these shifts is unsure by about that much, and those from the blank were mostly more negative than the measured ones. This layer's mean shift is negative from the blank and positive from the stack with no layer, so the calculation doesn't show which way it moves a threshold.", "threshold_shift_of_all_cells_V": {"mean": -0.189, "standard_error": 0.075, "cells": 126, "mean_from_the_stack_with_no_layer": 0.023}, "r2SCAN": {"vacuum_step_hafnia_less_silica_eV": -1.093, "slab_gap_eV": 3.235, "highest_filled_state_shares": {"Si": 0.0, "O": 0.96, "Hf": 0.04, "W": 0.0}, "lowest_empty_state_shares": {"Si": 0.02, "O": 0.39, "Hf": 0.02, "W": 0.57}, "threshold_shift_V": -0.509, "largest_force_left_eV_per_angstrom": 0.147, "dopants": {"W": {"effective_coordination_number": 4.5, "oxygen_bond_angstrom": 1.838, "share_of_its_oxygens_on_Si": 0.37, "share_of_its_oxygens_on_Hf": 0.58}}, "Si_O_Si_bridges": 44, "oxygens_on_one_Si": 8, "O_O_bonds": 0}, "structure_from_the_learned_potentials": {"cell_angstrom": [10.5, 10.5, 29.0], "elements": "Si Si O O Si O O Si O Si Si Si O O O O Si Si O O O O Si O O O O O Si O Si O O O O O Si O Si O Si O O O O O O O O O Si O Si Si Si Si O Si O O O O O Si Si O O O O O O Si O O O O O O Hf O O O O O Hf O O Hf O Hf O O Hf O O O Hf Hf O Hf Hf O O Hf O O O O Hf Hf O Hf Hf Hf O O O O Hf O O O O O O O Hf O Hf Hf O O Hf O O O O Hf Hf Hf O Hf O O O O O W W O O O O W O O O W O O", "tags": "1001111011100101110100101010010110101001110001111110100011100001001110101122122121122222211111211212222112122221212111122211111121222121212111221111111111111111", "positions_angstrom": [[5.288, 4.773, 11.412], [10.06, 7.42, 6.533], [2.42, 7.739, 7.671], [3.662, 7.846, 9.897], [10.153, 3.545, 13.924], [0.852, 3.346, 9.894], [5.948, 6.359, 9.282], [6.4, 3.985, 7.079], [5.863, 8.905, 10.255], [2.438, 4.085, 14.016], [5.905, 0.15, 12.659], [7.18, 6.887, 6.226], [9.618, 8.591, 7.584], [3.648, 3.074, 14.432], [2.889, 2.609, 8.595], [0.431, 10.007, 10.232], [0.798, 3.889, 11.428], [7.203, 5.314, 9.498], [6.654, 5.325, 6.136], [6.977, 9.567, 13.346], [2.307, 5.9, 5.875], [6.117, 7.909, 5.496], [5.185, 7.407, 10.296], [0.992, 3.598, 7.069], [4.237, 4.236, 10.252], [8.722, 7.001, 5.667], [0.023, 7.634, 10.669], [6.251, 1.048, 8.643], [8.091, 9.01, 7.949], [5.086, 6.416, 11.601], [3.432, 8.661, 8.521], [2.569, 0.681, 10.897], [1.097, 3.404, 14.642], [0.709, 1.144, 8.516], [6.792, 4.501, 10.832], [4.889, 4.062, 7.648], [9.523, 6.444, 10.993], [2.571, 5.163, 8.35], [4.986, 8.916, 6.121], [1.844, 8.979, 12.133], [1.66, 0.268, 9.547], [9.635, 9.253, 12.509], [0.806, 8.001, 5.628], [0.138, 6.085, 7.293], [6.625, 2.439, 6.498], [5.318, 4.024, 12.839], [6.571, 0.644, 11.249], [1.147, 0.557, 16.02], [2.156, 4.102, 12.355], [8.597, 6.083, 9.739], [2.885, 10.234, 12.207], [2.778, 10.134, 8.514], [0.345, 8.986, 11.463], [1.266, 2.675, 8.404], [3.678, 4.028, 8.715], [6.469, 0.862, 7.018], [4.476, 9.925, 12.324], [5.235, 2.954, 14.09], [5.64, 1.457, 13.547], [7.447, 4.266, 8.278], [7.717, 10.283, 6.962], [4.834, 8.659, 7.727], [3.55, 8.438, 5.434], [6.595, 10.354, 9.846], [1.484, 5.181, 7.124], [7.299, 7.582, 7.712], [0.011, 5.284, 11.399], [8.011, 9.68, 9.411], [10.304, 3.02, 12.388], [5.354, 0.035, 6.093], [2.569, 0.353, 13.692], [2.321, 7.546, 6.056], [5.287, 5.699, 18.616], [7.477, 0.886, 19.85], [3.472, 4.363, 23.515], [5.917, 7.857, 23.562], [9.975, 0.952, 19.56], [6.237, 6.105, 21.75], [7.354, 0.857, 22.03], [2.586, 6.63, 17.613], [3.516, 6.102, 21.554], [10.062, 7.719, 19.61], [6.178, 3.176, 15.397], [8.771, 9.605, 21.554], [7.355, 4.356, 22.036], [8.725, 7.857, 23.511], [3.471, 0.858, 23.506], [2.106, 7.854, 22.032], [5.912, 0.852, 23.555], [8.899, 6.168, 15.77], [4.674, 0.61, 19.173], [9.092, 2.429, 14.514], [8.831, 9.537, 19.392], [7.13, 9.541, 18.097], [8.719, 0.859, 23.507], [2.211, 9.606, 17.898], [0.934, 7.862, 18.106], [10.019, 6.105, 23.139], [10.162, 6.524, 17.257], [2.106, 4.356, 22.036], [4.77, 9.603, 23.134], [6.236, 2.607, 21.748], [0.991, 9.606, 21.752], [6.129, 4.409, 17.253], [8.156, 4.288, 16.304], [5.916, 4.352, 23.566], [2.757, 4.374, 19.842], [8.764, 2.61, 21.554], [4.768, 6.104, 23.142], [2.102, 0.857, 22.035], [3.515, 2.613, 21.556], [8.929, 6.004, 19.347], [7.357, 7.855, 22.036], [3.412, 2.524, 19.279], [0.987, 6.104, 21.745], [10.154, 9.517, 17.862], [7.326, 0.923, 16.265], [7.469, 2.736, 18.002], [8.958, 2.796, 19.488], [8.723, 4.363, 23.512], [3.519, 9.603, 21.55], [0.986, 2.606, 21.745], [2.229, 0.789, 19.927], [2.075, 2.367, 17.924], [5.026, 2.902, 18.102], [7.635, 4.415, 19.951], [0.899, 0.792, 18.117], [4.063, 0.28, 16.14], [10.018, 9.604, 23.141], [3.502, 6.189, 19.353], [0.667, 7.853, 23.562], [0.662, 0.857, 23.564], [4.768, 2.605, 23.141], [7.579, 6.271, 17.586], [0.666, 4.353, 23.562], [7.571, 7.768, 19.887], [3.475, 7.856, 23.504], [3.455, 9.569, 19.49], [10.017, 2.606, 23.139], [6.207, 7.687, 18.247], [4.736, 8.024, 19.56], [6.34, 0.988, 18.191], [6.242, 9.604, 21.742], [8.765, 6.107, 21.554], [2.677, 5.565, 14.653], [4.882, 7.921, 16.764], [4.549, 7.494, 14.168], [3.851, 6.855, 15.568], [2.588, 10.219, 15.437], [7.366, 7.044, 14.565], [10.084, 4.367, 19.256], [2.19, 7.837, 19.888], [9.544, 8.068, 14.81], [8.294, 8.22, 13.53], [2.418, 8.408, 15.489], [9.628, 5.034, 14.277], [8.487, 6.948, 12.189], [8.332, 2.393, 16.175], [4.946, 5.431, 15.998], [9.759, 2.061, 17.196]]}, "structure_after_r2SCAN": {"cell_angstrom": [10.5, 10.5, 29.0], "elements": "Si Si O O Si O O Si O Si Si Si O O O O Si Si O O O O Si O O O O O Si O Si O O O O O Si O Si O Si O O O O O O O O O Si O Si Si Si Si O Si O O O O O Si Si O O O O O O Si O O O O O O Hf O O O O O Hf O O Hf O Hf O O Hf O O O Hf Hf O Hf Hf O O Hf O O O O Hf Hf O Hf Hf Hf O O O O Hf O O O O O O O Hf O Hf Hf O O Hf O O O O Hf Hf Hf O Hf O O O O O W W O O O O W O O O W O O", "tags": "1001111011100101110100101010010110101001110001111110100011100001001110101122122121122222211111211212222112122221212111122211111121222121212111221111111111111111", "positions_angstrom": [[5.199, 4.8, 11.398], [10.06, 7.42, 6.533], [2.42, 7.739, 7.671], [3.653, 7.849, 9.892], [9.527, 3.379, 13.655], [0.657, 3.384, 9.765], [5.898, 6.333, 9.245], [6.4, 3.985, 7.079], [5.878, 8.883, 10.236], [1.832, 3.846, 13.883], [5.685, 0.142, 12.561], [7.18, 6.887, 6.226], [9.618, 8.591, 7.584], [3.136, 2.967, 14.286], [2.889, 2.609, 8.595], [0.35, 9.953, 10.15], [0.435, 3.794, 11.305], [7.143, 5.286, 9.504], [6.654, 5.325, 6.136], [6.8, 9.666, 13.3], [2.307, 5.9, 5.875], [6.117, 7.909, 5.496], [5.174, 7.404, 10.27], [0.992, 3.598, 7.069], [4.174, 4.258, 10.243], [8.722, 7.001, 5.667], [-0.067, 7.604, 10.635], [6.251, 1.048, 8.643], [8.091, 9.01, 7.949], [5.096, 6.438, 11.578], [3.432, 8.661, 8.521], [2.441, 0.661, 10.903], [0.454, 3.137, 14.391], [0.709, 1.144, 8.516], [6.712, 4.484, 10.849], [4.889, 4.062, 7.648], [9.405, 6.448, 10.967], [2.571, 5.163, 8.35], [4.986, 8.916, 6.121], [1.687, 8.955, 12.104], [1.609, 0.224, 9.527], [9.479, 9.245, 12.44], [0.806, 8.001, 5.628], [0.138, 6.085, 7.293], [6.625, 2.439, 6.498], [4.995, 4.043, 12.797], [6.423, 0.663, 11.203], [0.473, 0.435, 15.55], [1.771, 3.797, 12.233], [8.532, 6.063, 9.69], [2.739, 10.186, 12.2], [2.778, 10.134, 8.514], [0.212, 8.971, 11.41], [1.266, 2.675, 8.404], [3.678, 4.028, 8.715], [6.469, 0.862, 7.018], [4.318, 9.814, 12.234], [4.704, 2.898, 13.91], [5.212, 1.46, 13.343], [7.447, 4.266, 8.278], [7.717, 10.283, 6.962], [4.834, 8.659, 7.727], [3.55, 8.438, 5.434], [6.575, 10.351, 9.829], [1.484, 5.181, 7.124], [7.299, 7.582, 7.712], [-0.153, 5.277, 11.437], [8.005, 9.691, 9.411], [9.77, 2.956, 12.093], [5.354, 0.035, 6.093], [2.438, 0.312, 13.68], [2.321, 7.546, 6.056], [4.334, 5.689, 18.312], [6.436, 0.784, 19.416], [2.352, 4.3, 23.051], [4.798, 7.794, 23.098], [8.981, 0.857, 19.134], [5.117, 6.043, 21.286], [6.234, 0.795, 21.566], [1.678, 6.632, 17.158], [2.397, 6.039, 21.09], [9.05, 7.72, 19.194], [5.562, 3.062, 15.271], [7.651, 9.542, 21.09], [6.235, 4.294, 21.572], [7.605, 7.795, 23.047], [2.351, 0.795, 23.042], [0.986, 7.792, 21.568], [4.793, 0.79, 23.091], [8.13, 5.961, 15.496], [3.715, 0.624, 18.965], [8.354, 2.32, 14.152], [7.816, 9.525, 18.955], [6.146, 9.475, 17.666], [7.599, 0.797, 23.043], [1.339, 9.548, 17.404], [-0.04, 7.827, 17.698], [8.899, 6.042, 22.675], [9.293, 6.301, 17.068], [0.986, 4.294, 21.572], [3.651, 9.54, 22.67], [5.116, 2.545, 21.284], [-0.129, 9.543, 21.288], [5.402, 4.325, 17.216], [7.442, 4.187, 16.16], [4.796, 4.29, 23.102], [1.727, 4.33, 19.366], [7.645, 2.548, 21.09], [3.648, 6.041, 22.678], [0.983, 0.794, 21.571], [2.396, 2.55, 21.092], [7.999, 5.95, 18.941], [6.238, 7.792, 21.572], [2.423, 2.483, 18.862], [-0.133, 6.042, 21.281], [9.223, 9.471, 17.42], [6.575, 0.747, 15.799], [6.511, 2.474, 17.567], [7.947, 2.646, 19.056], [7.603, 4.3, 23.048], [2.399, 9.54, 21.086], [-0.134, 2.543, 21.281], [1.164, 0.718, 19.452], [1.179, 2.268, 17.43], [4.084, 2.875, 17.787], [6.501, 4.349, 19.295], [-0.063, 0.745, 17.647], [3.52, 0.208, 16.297], [8.898, 9.542, 22.677], [2.503, 6.148, 18.913], [-0.452, 7.79, 23.098], [-0.458, 0.794, 23.1], [3.648, 2.543, 22.677], [6.698, 6.263, 17.214], [-0.454, 4.29, 23.098], [6.563, 7.72, 19.48], [2.355, 7.793, 23.04], [2.509, 9.564, 19.067], [8.897, 2.543, 22.675], [5.262, 7.614, 17.865], [3.726, 8.004, 19.108], [5.226, 0.853, 17.669], [5.122, 9.541, 21.278], [7.645, 6.045, 21.09], [1.894, 5.333, 14.514], [4.063, 7.883, 16.311], [3.772, 7.137, 13.749], [3.138, 6.647, 15.235], [2.052, 10.146, 15.384], [6.926, 7.062, 14.21], [9.055, 4.256, 19.055], [1.161, 7.802, 19.428], [9.158, 7.964, 14.773], [8.07, 8.258, 13.413], [1.833, 8.415, 15.045], [8.992, 4.851, 14.065], [8.322, 6.98, 12.081], [7.464, 2.271, 15.76], [4.284, 5.318, 15.746], [8.894, 2.014, 16.847]]}, "run_times": ["melt and quench of 2 cells with the learned potential PET-MAD, 64 runs (160 atoms): 2,167 to 4,503 s each on 4 vCPUs (AMD EPYC, Intel Xeon).", "r²SCAN relaxation, 128 runs (160 atoms): 120 to 863 s each on 16 vCPUs (AMD EPYC, Intel Xeon).", "HSE06 single point, 4 runs (160 atoms): 440 to 1,287 s each on 16 vCPUs (AMD EPYC, Intel Xeon)."]}